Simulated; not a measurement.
{"material": "amorphous SiO₂/largely crystalline HfO₂ with an oxide layer of 75% Ac and 25% Ce", "family": "dipole layers between amorphous silica and largely crystalline hafnia", "design": {"dopant": "Ac", "codopant": "Ce", "share": 25}, "added_cations_1e14_per_cm2": {"Ac": 5.44, "Ce": 1.81}, "method": "Learned potentials made this structure. NEP89 quenched the two films, and PET-MAD relaxed them, and then, with every mass set to 25 u, melted the middle of the stack at 5000 K, held it at 3200 K for 4.5 ps, cooled it to 1400 K in 9 ps and then to 100 K, and relaxed it. r²SCAN at 500 eV (PAW, Γ point, dipole correction) then relaxed it for up to 12 steps, towards 0.12 eV/Å. Atoms tagged 0 stayed where the potentials put them, and those tagged 2 moved as one body. The undoped stacks' and crystalline oxides' values were calculated beforehand in the DFT code, with the same PAW files. A threshold shift is the vacuum step of a blank, which is the same stack with a layer of HfO₂, less this stack's.", "check_against_measurements": "This method missed its check: for six elements, differences between mean shifts were 0.32 V off, where 0.25 was allowed and predicting no change gives 0.44. That supports a large change's direction, and not its size. The other quantities are unchecked. No measured shift was compared for Ac. No measured shift was compared for Ce.", "limits": "There is no silicon channel, gate metal or fixed charge, and the layer was put at the interface by hand. The potentials have no explicit long-range electrostatics. PET-MAD's energies favour large dipoles more than r²SCAN's do, so it probably exaggerates differences between layers. The slab's free faces can set its gap. The melt's height is fixed by an assumed volume for each oxide, which the added thickness mostly repeats.", "note": "This is one small glass. Its step scatters from glass to glass by 0.6 to 1.2 V, depending on the layer, so only the mean of many is a prediction. A state's shares are as the DFT code divides it among the atoms, and another division would give other shares.", "zero_of_the_shifts": "The blank only adds HfO₂ to HfO₂, which should shift nothing, yet its vacuum step lies 0.26 ± 0.05 V from that of the stack with no layer, for an unknown cause. So the zero of these shifts is unsure by about that much, and those from the blank were mostly more negative than the measured ones.", "threshold_shift_of_all_cells_V": {"mean": -0.518, "standard_error": 0.067, "cells": 126, "mean_from_the_stack_with_no_layer": -0.249}, "r2SCAN": {"vacuum_step_hafnia_less_silica_eV": 0.359, "slab_gap_eV": 2.204, "highest_filled_state_shares": {"O": 0.87, "Si": 0.0, "Hf": 0.01, "Ac": 0.1, "Ce": 0.02}, "lowest_empty_state_shares": {"O": 0.04, "Si": 0.0, "Hf": 0.0, "Ac": 0.0, "Ce": 0.96}, "threshold_shift_V": -1.952, "largest_force_left_eV_per_angstrom": 0.033, "dopants": {"Ac": {"effective_coordination_number": 5.59, "oxygen_bond_angstrom": 2.489, "share_of_its_oxygens_on_Si": 0.04, "share_of_its_oxygens_on_Hf": 0.74}, "Ce": {"effective_coordination_number": 5.3, "oxygen_bond_angstrom": 2.249, "share_of_its_oxygens_on_Si": 0.2, "share_of_its_oxygens_on_Hf": 0.4}}, "Si_O_Si_bridges": 48, "oxygens_on_one_Si": 1, "O_O_bonds": 0}, "structure_from_the_learned_potentials": {"cell_angstrom": [10.5, 10.5, 30.0], "elements": "O O O Si O O Si O O Si Si Si O O Si Si O Si O Si O Si Si Si O O Si O Si O O O Si Si O O Si O O Si O O Si O O O O O O O O O O Si O Si Si O O Si O O O O O O O O Si O O O O O O O Hf Hf Hf Hf Hf Hf O Hf O Hf O O O O Hf O Hf O O O Hf O O Hf O O O O O O Hf Hf O O O O Hf Hf O O O O O O O O O O Hf O O O O O Hf Hf Hf Hf O Hf O Hf O O O O O Hf O Ac O Ac O O O O O Ce Ac O O Ac O O O O Ce Ac Ac", "tags": "100100001000001110111101111100100010100001000010111100110001100001110101211222212111111212221122221122111111212121212111212221212211222212121221111111111111111111111", "positions_angstrom": [[1.414, 10.231, 12.812], [1.394, 6.51, 7.561], [8.62, 4.161, 5.304], [0.489, 6.57, 11.188], [8.257, 10.079, 8.843], [5.277, 7.773, 5.776], [3.845, 8.242, 6.343], [9.301, 0.424, 6.742], [4.958, 8.358, 10.295], [4.896, 7.31, 9.054], [1.675, 0.043, 8.929], [8.517, 4.153, 8.432], [9.757, 8.275, 7.475], [2.667, 0.768, 7.892], [8.395, 9.949, 10.506], [7.042, 2.26, 11.189], [5.705, 2.341, 12.164], [6.628, 7.547, 6.629], [4.305, 5.942, 9.766], [2.667, 0.151, 11.954], [4.055, 2.244, 10.072], [7.475, 7.719, 12.228], [4.367, 3.67, 6.346], [4.643, 8.281, 11.881], [9.759, 9.865, 11.42], [9.903, 5.463, 11.728], [8.418, 4.973, 11.337], [0.655, 7.774, 12.252], [2.022, 5.938, 6.179], [6.277, 7.185, 8.196], [7.666, 8.523, 10.833], [3.202, 4.806, 6.212], [3.911, 0.792, 6.882], [8.727, 9.536, 7.393], [6.524, 2.625, 9.689], [3.847, 7.892, 7.947], [0.068, 9.246, 12.763], [3.892, 2.138, 5.924], [4.679, 3.568, 7.936], [0.535, 7.675, 8.282], [0.061, 2.708, 6.472], [10.314, 3.671, 16.475], [7.195, 4.681, 5.974], [7.486, 8.92, 6.562], [1.434, 8.998, 8.525], [0.747, 5.16, 5.462], [10.276, 9.412, 14.346], [3.81, 9.864, 6.101], [0.04, 7.123, 9.736], [7.647, 0.774, 11.137], [5.982, 8.134, 12.767], [3.181, 1.648, 12.424], [7.202, 4.192, 7.512], [10.064, 4.243, 6.123], [7.347, 6.048, 11.982], [3.469, 5.676, 11.145], [5.148, 2.332, 8.864], [7.341, 6.294, 5.913], [0.371, 0.977, 8.728], [4.181, 2.643, 11.626], [2.312, 0.092, 10.399], [2.702, 7.331, 5.589], [9.688, 4.899, 7.575], [8.979, 2.593, 8.548], [5.714, 4.137, 5.496], [1.877, 5.732, 10.985], [3.909, 4.249, 11.845], [8.256, 4.99, 9.757], [9.943, 1.676, 7.597], [3.877, 6.862, 12.196], [5.21, 1.019, 7.878], [3.912, 9.647, 12.323], [9.965, 0.876, 24.696], [3.83, 8.838, 15.477], [2.763, 0.484, 17.061], [1.216, 3.27, 22.68], [2.968, 4.687, 23.162], [1.216, 2.024, 24.268], [8.222, 7.269, 24.271], [5.369, 3.494, 17.18], [6.468, 4.688, 23.161], [8.248, 3.018, 20.428], [10.069, 0.215, 17.097], [8.076, 8.439, 20.605], [2.74, 7.06, 17.564], [2.95, 0.567, 19.177], [6.468, 4.372, 21.091], [8.227, 8.518, 22.689], [7.795, 4.333, 18.861], [1.217, 5.797, 22.881], [9.968, 9.933, 23.174], [1.219, 8.519, 22.688], [1.166, 3.133, 20.523], [0.921, 6.79, 19.576], [9.972, 8.565, 24.651], [2.967, 8.567, 24.644], [8.217, 2.022, 24.266], [2.965, 3.32, 24.636], [8.213, 6.926, 19.31], [6.535, 5.788, 19.674], [9.966, 3.318, 24.642], [4.716, 0.549, 22.877], [9.986, 9.366, 20.924], [8.226, 9.73, 19.044], [6.495, 9.746, 20.958], [6.426, 7.216, 21.105], [4.774, 8.482, 20.596], [2.888, 5.933, 19.221], [4.719, 5.801, 22.873], [4.83, 4.613, 19.008], [6.465, 3.318, 24.632], [2.951, 4.475, 20.993], [2.965, 9.935, 23.17], [6.564, 0.387, 18.85], [2.972, 6.124, 24.69], [6.32, 1.942, 20.229], [8.219, 0.545, 22.882], [9.939, 4.326, 20.843], [1.321, 9.654, 19.008], [2.937, 1.903, 20.774], [2.967, 0.879, 24.692], [3.124, 7.24, 20.739], [1.215, 0.547, 22.883], [4.714, 3.275, 22.678], [6.467, 9.936, 23.17], [4.698, 9.962, 19.087], [6.469, 6.125, 24.689], [8.46, 1.735, 18.746], [8.223, 3.27, 22.68], [8.22, 5.798, 22.878], [10.005, 0.395, 19.177], [4.583, 3.11, 20.493], [4.716, 2.025, 24.262], [4.72, 7.271, 24.268], [9.968, 6.123, 24.694], [9.969, 4.685, 23.166], [9.956, 1.783, 20.757], [1.219, 7.27, 24.272], [6.284, 1.608, 17.241], [6.47, 8.567, 24.642], [2.996, 9.731, 21.004], [4.718, 8.523, 22.686], [6.465, 0.878, 24.69], [1.375, 8.395, 20.606], [4.068, 2.298, 18.561], [1.378, 9.038, 16.432], [1.151, 1.763, 18.911], [9.875, 5.609, 18.037], [4.226, 2.795, 15.735], [6.956, 3.814, 15.868], [9.76, 7.604, 16.594], [4.802, 5.365, 16.354], [8.008, 3.449, 11.807], [8.301, 8.782, 15.559], [1.963, 2.809, 16.844], [6.721, 7.133, 15.464], [6.29, 9.428, 17.043], [5.077, 0.413, 15.388], [7.475, 0.174, 14.912], [8.565, 7.987, 13.31], [5.058, 7.132, 19.011], [1.635, 4.348, 18.769], [4.902, 7.649, 16.818], [8.613, 2.031, 16.245], [5.991, 5.245, 14.375]]}, "structure_after_r2SCAN": {"cell_angstrom": [10.5, 10.5, 30.0], "elements": "O O O Si O O Si O O Si Si Si O O Si Si O Si O Si O Si Si Si O O Si O Si O O O Si Si O O Si O O Si O O Si O O O O O O O O O O Si O Si Si O O Si O O O O O O O O Si O O O O O O O Hf Hf Hf Hf Hf Hf O Hf O Hf O O O O Hf O Hf O O O Hf O O Hf O O O O O O Hf Hf O O O O Hf Hf O O O O O O O O O O Hf O O O O O Hf Hf Hf Hf O Hf O Hf O O O O O Hf O Ac O Ac O O O O O Ce Ac O O Ac O O O O Ce Ac Ac", "tags": "100100001000001110111101111100100010100001000010111100110001100001110101211222212111111212221122221122111111212121212111212221212211222212121221111111111111111111111", "positions_angstrom": [[1.257, 10.162, 12.737], [1.394, 6.51, 7.561], [8.62, 4.161, 5.304], [0.515, 6.506, 11.142], [8.257, 10.079, 8.843], [5.277, 7.773, 5.776], [3.845, 8.242, 6.343], [9.301, 0.424, 6.742], [4.895, 8.352, 10.29], [4.896, 7.31, 9.054], [1.675, 0.043, 8.929], [8.517, 4.153, 8.432], [9.757, 8.275, 7.475], [2.667, 0.768, 7.892], [8.361, 9.935, 10.482], [7.006, 2.243, 11.186], [5.657, 2.291, 12.137], [6.628, 7.547, 6.629], [4.34, 5.913, 9.733], [2.551, 0.068, 11.962], [4.038, 2.201, 10.039], [7.486, 7.745, 12.124], [4.367, 3.67, 6.346], [4.628, 8.253, 11.896], [9.744, 9.814, 11.311], [9.938, 5.377, 11.674], [8.424, 4.968, 11.324], [0.697, 7.705, 12.182], [2.022, 5.938, 6.179], [6.277, 7.185, 8.196], [7.584, 8.521, 10.704], [3.202, 4.806, 6.212], [3.911, 0.792, 6.882], [8.727, 9.536, 7.393], [6.519, 2.634, 9.68], [3.847, 7.892, 7.947], [-0.133, 9.072, 12.735], [3.892, 2.138, 5.924], [4.679, 3.568, 7.936], [0.535, 7.675, 8.282], [0.061, 2.708, 6.472], [10.292, 3.422, 16.126], [7.195, 4.681, 5.974], [7.486, 8.92, 6.562], [1.434, 8.998, 8.525], [0.747, 5.16, 5.462], [10.267, 9.271, 14.339], [3.81, 9.864, 6.101], [0.03, 7.064, 9.697], [7.625, 0.77, 11.125], [6.028, 8.201, 12.701], [3.101, 1.584, 12.386], [7.202, 4.192, 7.512], [10.064, 4.243, 6.123], [7.381, 6.077, 11.936], [3.496, 5.632, 11.109], [5.148, 2.332, 8.864], [7.341, 6.294, 5.913], [0.371, 0.977, 8.728], [4.12, 2.565, 11.605], [2.321, 0.065, 10.377], [2.702, 7.331, 5.589], [9.688, 4.899, 7.575], [8.979, 2.593, 8.548], [5.714, 4.137, 5.496], [1.909, 5.692, 10.907], [3.887, 4.183, 11.791], [8.236, 4.984, 9.744], [9.943, 1.676, 7.597], [3.937, 6.788, 12.176], [5.21, 1.019, 7.878], [3.821, 9.58, 12.326], [9.961, 0.561, 24.379], [3.819, 8.466, 15.157], [2.832, 0.138, 16.775], [1.212, 2.954, 22.364], [2.964, 4.372, 22.845], [1.212, 1.709, 23.951], [8.218, 6.954, 23.954], [5.332, 3.188, 16.93], [6.464, 4.373, 22.844], [8.224, 2.711, 20.121], [10.063, -0.056, 16.852], [8.084, 8.116, 20.286], [2.761, 6.723, 17.272], [2.95, 0.26, 18.896], [6.474, 4.065, 20.786], [8.223, 8.203, 22.372], [7.75, 3.99, 18.532], [1.213, 5.482, 22.564], [9.964, 9.618, 22.857], [1.215, 8.203, 22.371], [1.152, 2.814, 20.207], [0.934, 6.456, 19.304], [9.968, 8.25, 24.334], [2.963, 8.252, 24.327], [8.213, 1.707, 23.949], [2.961, 3.004, 24.32], [8.206, 6.603, 19.01], [6.533, 5.484, 19.373], [9.962, 3.003, 24.325], [4.712, 0.233, 22.561], [9.985, 9.052, 20.616], [8.235, 9.372, 18.701], [6.518, 9.436, 20.637], [6.424, 6.905, 20.808], [4.777, 8.17, 20.278], [2.861, 5.594, 18.933], [4.715, 5.486, 22.556], [4.815, 4.329, 18.732], [6.461, 3.003, 24.315], [2.928, 4.171, 20.682], [2.961, 9.62, 22.854], [6.578, 0.07, 18.585], [2.968, 5.809, 24.373], [6.286, 1.636, 19.953], [8.215, 0.23, 22.565], [9.92, 4.022, 20.512], [1.329, 9.329, 18.711], [2.935, 1.59, 20.503], [2.963, 0.563, 24.376], [3.141, 6.934, 20.415], [1.211, 0.231, 22.566], [4.71, 2.96, 22.361], [6.463, 9.621, 22.853], [4.699, 9.678, 18.824], [6.465, 5.81, 24.372], [8.415, 1.382, 18.5], [8.219, 2.954, 22.363], [8.216, 5.483, 22.561], [10.003, 0.074, 18.893], [4.566, 2.801, 20.193], [4.712, 1.709, 23.945], [4.716, 6.956, 23.951], [9.964, 5.808, 24.377], [9.965, 4.369, 22.849], [9.951, 1.481, 20.462], [1.215, 6.955, 23.956], [6.239, 1.311, 16.999], [6.466, 8.252, 24.325], [2.987, 9.414, 20.703], [4.714, 8.208, 22.369], [6.461, 0.563, 24.374], [1.382, 8.075, 20.3], [4.024, 2.023, 18.281], [1.4, 8.694, 16.182], [1.154, 1.429, 18.636], [9.879, 5.266, 17.768], [4.198, 2.532, 15.452], [6.9, 3.478, 15.569], [9.758, 7.328, 16.382], [4.826, 5.082, 16.122], [7.952, 3.459, 11.801], [8.278, 8.574, 15.535], [1.903, 2.434, 16.506], [6.755, 6.88, 15.126], [6.286, 9.114, 16.799], [5.024, 0.122, 15.173], [7.472, -0.12, 14.688], [8.761, 8.079, 12.982], [5.099, 6.855, 18.692], [1.612, 4.012, 18.448], [4.893, 7.316, 16.517], [8.58, 1.767, 15.984], [5.95, 4.917, 14.124]]}, "run_times": ["melt and quench of 2 cells with the learned potential PET-MAD, 64 runs (165 atoms): 2,107 to 7,137 s each on 4 vCPUs (AMD EPYC, Intel Xeon).", "r²SCAN relaxation, 128 runs (165 atoms): 450 to 18,720 s each on 16 vCPUs (AMD EPYC, Intel Xeon).", "HSE06 single point, 4 runs (165 atoms): 809 to 3,202 s each on 16 vCPUs (AMD EPYC, Intel Xeon)."]}